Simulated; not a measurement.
{"formula": "Ni5In3", "space_group": "Cmmm", "property": "plasma frequency and Fermi velocity", "method": {"name": "r²SCAN", "program": "The DFT code and BoltzTraP2 26.3.1", "known_error": "In our tests on 28 metals, its plasma frequencies missed the measured ones by 13% in the median and were mostly too high, most of all in the magnets Fe and FeSn, at 1.7 and 2.6 times the measured."}, "notes": ["BoltzTraP2 interpolated the bands from 2100 irreducible k-points. The sums over the Fermi surface are at 300 K, without spin–orbit coupling. The plasma frequency is Drude's, unscreened. All electrons are taken to have one mean free path λ, which isn't calculated. Correlations that make electrons heavier are left out.", "These are the figures of the magnetic order that is given, and can change much with that order."], "caution": "The crystal's structure or ground state is in some doubt; see the notes after the results.", "structure": {"cell": {"a": 6.963, "b": 8.003, "c": 3.993}, "sites": [["Ni", "2a", 0, 0, 0], ["Ni", "4e", 0.25, 0.25, 0], ["Ni", "4h", 0.2678, 0, 0.5], ["In", "2b", 0.5, 0, 0], ["In", "4j", 0, 0.2196, 0.5]], "relaxed_in": "r²SCAN", "starting_structure": "a calculated one from the Alexandria database"}, "values": {"plasma_frequency_eV": 3.82, "rms_fermi_velocity_1e5_m_per_s": 3.53, "resistivity_times_mean_free_path_1e-16_ohm_m2": 13.4, "lowest_plasma_frequency_eV": 3.71, "highest_plasma_frequency_eV": 4.01, "resistivity_times_mean_free_path_along_best_axis_1e-16_ohm_m2": 11.4, "resistivity_times_mean_free_path_along_worst_axis_1e-16_ohm_m2": 15.2, "spin_polarisation_of_current_percent": 18}, "ground_state": {"method": "r²SCAN", "program": "dft", "energy_above_hull_meV_per_atom": 105, "magnetic_order": "ferromagnetic", "kind_of_order_is_decided_in_this_method": false}, "notes_on_the_results": {"notes": ["The plasma frequency is 4.01 eV along c, 3.73 along a and 3.71 along b, with a root mean square of 3.82.", "The resistivity times λ is 11.4 × 10⁻¹⁶ Ω m² along c, 14.4 along b and 15.2 along a, with a harmonic mean of 13.4.", "The mean plasma frequency is 2.93 eV for the majority spin and 2.45 eV for the minority spin, which add in squares. In these sums the two spins have 0.34 and 0.28 states per eV and atom, with root-mean-square velocities of 3.67 and 3.36 × 10⁵ m/s. With one relaxation time, the current's spin polarisation is 18%, in favour of the majority spin.", "The remaining notes are on the crystal's structure and ground state.", "DFT often gives a metal weak moments that the real one lacks, so this one's may not be real."]}, "run_times": {"this_property": ["r²SCAN single point with band energies, 11 runs (8 atoms, 720 k-points, spin-polarised): from 14 s (bands at 296 k-points) to 40 s (bands at 525 k-points) on 16 vCPUs, summing to 5.2 min.", "BoltzTraP2, band interpolation and Boltzmann transport, 4 runs (8 atoms, 12 bands): from 9 s (296 irreducible k-points) to 34 s (2,100 irreducible k-points) on 4 vCPUs (Intel Xeon), summing to 68 s.", "Together these used 88 vCPU-minutes."]}}